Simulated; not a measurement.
{"formula": "Ca8Bi5As", "space_group": "I-4", "property": "electric field gradients and quadrupole couplings", "method": {"name": "r²SCAN+rVV10", "program": "dft", "known_error": "In our tests on 74 crystals, 83 quadrupole couplings of various elements lay typically 10% from the measured ones, and within 25% four times in five, though small ones can be far off."}, "notes": ["The gradients are for atoms at rest. Vzz is the tensor's principal value of largest size. A coupling is the size of eQVzz/h, for the isotope's tabulated quadrupole moment Q (Stone, IAEA, INDC(NDS)-0833, 2021, and for Bi arXiv:2503.19488). A site's number counts its element's sites in the structure's order. The gradients are calculated with harder PAW data than usual, which can change the gradients at elements other than Bi by about a tenth.", "Spin–orbit coupling is left out, which can move the gradients at and beside Bi. In our tests it moved some heavy elements' by next to nothing, and Bi's in Bi₂Se₃ by over half."], "caution": "Some of these results are doubtful; see the notes after them.", "values": {"sites": {"Ca1": {"Vzz_1e21_V_per_m2": 0.8, "asymmetry": 0.51, "isotope": "43Ca", "quadrupole_coupling_size_MHz": 0.791, "highest_NQR_line_MHz": 0.165}, "Ca2": {"Vzz_1e21_V_per_m2": -0.65, "asymmetry": 0.41, "isotope": "43Ca", "quadrupole_coupling_size_MHz": 0.64, "highest_NQR_line_MHz": 0.135}, "Bi1": {"Vzz_1e21_V_per_m2": 16.3, "asymmetry": 0.0, "Vzz_axis": "along c", "isotope": "209Bi", "quadrupole_coupling_size_MHz": 166, "highest_NQR_line_MHz": 27.7}, "Bi2": {"Vzz_1e21_V_per_m2": -20.2, "asymmetry": 0.9, "Vzz_axis": "at 26° to its shortest bond (to Ca)", "isotope": "209Bi", "quadrupole_coupling_size_MHz": 207, "highest_NQR_line_MHz": 32.0}, "As": {"Vzz_1e21_V_per_m2": 4.44, "asymmetry": 0.0, "isotope": "75As", "quadrupole_coupling_size_MHz": 33.4, "highest_NQR_line_MHz": 16.7}}}, "structure": {"cell": {"a": 9.447, "c": 9.543}, "sites": [["Ca", "8g", 0.0703, 0.1922, 0.3024], ["Ca", "8g", 0.0741, 0.3297, 0.9594], ["Bi", "2a", 0, 0, 0], ["Bi", "8g", 0.122, 0.2519, 0.6308], ["As", "2c", 0, 0.5, 0.25]], "relaxed_in": "r²SCAN+rVV10", "starting_structure": "a calculated one from the Alexandria database"}, "ground_state": {"method": "r²SCAN+rVV10", "program": "dft", "energy_above_hull_meV_per_atom": 19, "magnetic_order": "none"}, "notes_on_the_results": {"notes": ["By Löwdin's projections, Bi1's p orbital along the axis of Vzz holds 1.33 electrons, and the two across it 1.36 each on average; Bi2's p orbital along the axis of Vzz holds 1.41 electrons, and the two across it 1.34 each on average. These counts move charge from anions to cations, so they compare only between sites with like neighbours, and to about 0.03 electron. In our tests an imbalance of under 0.2 electron followed the gradient poorly.", "At Ca1, Ca2 and As, a coarser mesh of k-points may change the gradient by up to a quarter, or by 0.04 × 10²¹ V/m² where it is small.", "Where the asymmetry is near 1, Vzz's sign and axis say little.", "The remaining notes are on the crystal's structure and ground state.", "The ground state's Fermi level lies about 0.7 eV below a gap of about 1.3 eV, with 2 holes between them for every 14 atoms.", "Spin–orbit coupling takes the ground state's density of states at the Fermi level from 0.62 to 0.35 per eV per atom. So large a change may come from a sharp peak, and is then unreliable."]}, "run_times": {"this_property": ["r²SCAN+rVV10 single point with electric field gradients, 2 runs (14 atoms, 800 eV cutoff): 49 s (6×6×6 k-mesh) and 77 s (500 k-points) on 16 vCPUs (AMD EPYC).", "r²SCAN+rVV10 single point (14 atoms, 6×6×6 k-mesh): 30 s on 16 vCPUs (AMD EPYC).", "Together these used 42 vCPU-minutes."]}}